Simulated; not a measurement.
{"formula": "RbScP2S7", "space_group": "C2", "property": "spin–orbit splittings at the band edges", "method": {"name": "r²SCAN with spin–orbit coupling", "program": "dft", "known_error": "In our tests on 11 semiconductors with no atom heavier than tellurium, r²SCAN's split-off energies were typically 5% under the measured ones (in Carrier and Wei, arXiv:cond-mat/0403409), while its gaps are usually too narrow, and its spin splittings have had only one test against measurement (Sakano et al., arXiv:1205.3005)."}, "notes": ["The bands, and so the gap, were made self-consistent with spin–orbit coupling, with no atom moved.", "Coordinates of k are in the reciprocal axes of the conventional cell.", "The remaining notes are on the crystal's structure and ground state.", "The gap in r²SCAN+rVV10 is typically 20 to 30% too narrow, by our tests."], "structure": {"cell": {"a": 8.711, "b": 9.855, "c": 6.413, "beta": 98.2}, "sites": [["Rb", "2a", 0, 0, 0], ["Sc", "2b", 0, 0.6114, 0.5], ["P", "4c", 0.1961, 0.2593, 0.5892], ["S", "2b", 0, 0.1287, 0.5], ["S", "4c", 0.1337, 0.4229, 0.7455], ["S", "4c", 0.1673, 0.6393, 0.2055], ["S", "4c", 0.2018, 0.7867, 0.6704]], "relaxed_in": "r²SCAN+rVV10", "starting_structure": "a calculated one from the Open Quantum Materials Database"}, "values": {"r²SCAN_gap_without_the_coupling_eV": 2.33, "r²SCAN_gap_with_the_coupling_eV": 2.33, "valence_top_at": "Γ", "conduction_bottom_at": "near k = (0.06, 0, −0.2)", "valence_spin_splitting_meV": 0, "valence_spin_splitting_coefficient_α_eV_Å": "under 0.05", "conduction_spin_splitting_meV": 1}, "ground_state": {"method": "r²SCAN+rVV10", "program": "dft", "energy_above_hull_meV_per_atom": 0, "magnetic_order": "none"}, "notes_on_the_results": {"notes": ["Without the coupling, neither edge is a threefold level that lies clear of the other bands, so no split-off energy is given.", "Spins at the valence edge: the band's two branches lie within 1 meV of each other. Near Γ they have no splitting that is linear in k, or one with a coefficient under 0.05 eV Å. The fit gives about 0.024, which is too small to be resolved here.", "Spins at the conduction edge: the band's two branches lie within 1 meV of each other. The edge lies 0.195 Å⁻¹ from Γ, where time reversal makes them meet, and 13 meV lower than the band there. That is more than the splitting, so the edge has been moved by something else, and no linear coefficient describes it."]}, "run_times": {"this_property": ["r²SCAN single point, 2 runs (11 atoms): 7 s (36 k-points) and 21 s (150 k-points) on 4 vCPUs (AMD EPYC).", "r²SCAN single point with band energies (11 atoms, 36 k-points, bands at 100 k-points): 8 s on 16 vCPUs (AMD EPYC).", "r²SCAN single point with band energies (11 atoms, 36 k-points, bands at 6 k-points): 15 s on 4 vCPUs (Intel Xeon).", "r²SCAN+SOC single point with band energies (11 atoms, 36 k-points, with a search for the band edges over many further k-points): 30 s on 16 vCPUs (AMD EPYC).", "Together these used 13 vCPU-minutes."]}}